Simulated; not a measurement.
{"step": "Ru(acac)2(CO)2* → Ru(CH3C(O)CHC(CH2)O)(acac)(CO)2* + H*", "covered_by": "CO*, 10 in the cell, or 5.9 a nm²", "abbreviations": {"acac": "acetylacetonate, C5H7O2"}, "face": "Ru(10-15)", "about": "Part of a network of reactions for the thermal atomic layer deposition of Ru on itself. The slab was cut from the crystal at rev-vdW-DF2's lattice (a = 2.711, c = 4.276 Å), and is 7.2 Å thick, with its lowest 50% of atoms held. It has narrow (0001) terraces, between steps of both close-packed sorts. In rev-vdW-DF2's tests of this slab with Cl, CO and an adatom, a finer k-mesh than the energies' moved an energy of adsorption by up to 0.01 eV (0.6%), a wider cell (where the site was the same) by 0.01 eV (0.6%), and more held layers by 0.13 eV (7.0%), where the percentages are of those energies' mean size.", "method": "Plane-wave PAW DFT in our DFT code. rev-vdW-DF2 made the structures and vibrations, from starts that learned potentials proposed, and r²SCAN+rVV10, optB88-vdW and RPBE are single points on those structures. optB88-vdW is close kin to rev-vdW-DF2, so their agreement shows little. RPBE has no dispersion, so it binds large fragments too weakly, to the slab and to each other. A star marks what is adsorbed. Energies are electronic, with no zero-point energy unless they say so. PET-MAD ran with D3 dispersion. The slab is Ru100, with its lowest 50 atoms held, in a cell of 1.69 nm² by 27.5 Å, with a dipole correction. Its k-mesh is 2×2 shifted for structures and 2×2 shifted for energies, which are extrapolated from a Gaussian smearing of 0.2 eV. Each energy had a search for lower electronic states. rev-vdW-DF2's also tested for a magnet, and the other methods have spin only where it found one. In a bond or a structure the slab's atoms are marked (s) and the layer's (l), and z is from the slab's highest atom under the layer alone. Atoms count as bonded within 1.22 times the sum of their covalent radii plus 0.1 Å, and hollows of different stacking aren't told apart. Wavenumbers are with the slab held still, so by the reduced mass the stretch of a bond to one of its atoms is too low, by up to about half where that atom is much the lighter. The layer is held still too, so the stretch of a heavy atom's bond to one of its light atoms can be several times too low. The layer's copies are spectators, and whatever the equation names is added to them. Every structure has that same count, which stay whole on the slab but are arranged anew, and its energy is taken against the layer alone, as its own search arranged it, which needn't be the lowest way. What is added can squeeze the spectators into the rest of a small cell, which can cost more than on a wide face at this coverage. Only a metal atom that is added, bare or in a complex, may bond to spectators, and not if one of its ligands is their like. Any other bond to one counts as another species, and so as another step. Whether such a layer would form, or last at a process's temperature, isn't tested here. Each reactant and product is at its lowest found, in a cell of its own with the whole layer. But Ru(acac)2(CO)2* was sought by landing the free molecule, so a lower form may lie behind a barrier. A path may pass through such a form, and the values still count from the given one.", "the_layer_alone_in_rev-vdW-DF2": {"copies_by_their_bonds": {"C to 2 Ru": 10}}, "search": "The learned potential PET-MAD began 18 scans and 40 guesses with the bonds half made, tried tops in 64 further arrangements of the spectators, and refined the lowest. A further search put DFT's top on the clean face among the spectators. Another search began from a low pose of Ru(acac)2(CO)2* that DFT had relaxed. DFT tried only the lowest few paths, and a lower one may exist. Moves between sites, of the spectators too, are taken to be faster than the step.", "known_errors": ["Against 15 barriers of small molecules on Ru, Rh, Ir and NiAl, derived from measurements (three are those of functionals that match molecular beams, one of them RPBE), the mean absolute error was 0.41 eV (46% of the mean size) in rev-vdW-DF2, 0.50 (55%) in r²SCAN+rVV10, 0.35 (39%) in optB88-vdW and 0.16 (18%) in RPBE. On average rev-vdW-DF2 put the 7 from the gas 0.56 eV (77%) too low, the 5 splittings on the surface 0.29 eV (31%) too low and the 3 recombinations 0.28 eV (22%) too high. In rev-vdW-DF2, 29 differences between them of over 0.2 eV (0.87 on average) were 58% off, and 86% had the right sign. So rev-vdW-DF2 missed our pass mark (0.2 eV and 25%, with differences under 50% off and 85% right in sign). RPBE met it. Trends between faces are barely tested. No measured case had a halogen, a precursor or a large ligand, or was on Mo or a silicide.", "In all 26 whole reactions that were checked against tabulated enthalpies (of metal halides, carbonyls and RuO₄), all four methods put the way from the gaseous precursor to the film too far uphill, by a mean 1.6 to 1.9 eV a molecule (47% to 57% of the mean size). Their spread doesn't show this error, and how it's shared among the steps is unknown.", "That check is of clean faces. Among spectators only two values were checked, water's binding among O on Ru and CO's barrier to burning among O on Rh (with 0.44 of a layer, against the measured 0.5), and the mean absolute error was 0.18 eV (20% of the mean size) in rev-vdW-DF2, 0.33 (37%) in r²SCAN+rVV10, 0.18 (21%) in optB88-vdW and 0.27 (30%) in RPBE. These are too few for a pass.", "A lower arrangement may exist. A fragment that is no step's reactant has seldom had such a start.", "Of 161 random states and tops on covered faces, a search twice as long from another seed found one lower by over 0.1 eV for 29 (18%), by 1.12 eV at most, and only a higher one for 25. It found one for 1 of the 2 that had none.", "In 14 random cases with no spin in the narrower cells, VASP's r²SCAN+rVV10 gave the saddles' heights over their two ends within 0.008 eV of this program's on average (1.0% of their mean size), and 0.04 eV at worst."], "outcome": "The top is a saddle that was converged on DFT's forces, with a negative curvature along its mode. DFT relaxations from its two sides gave the structures before and after it. Those could stop at 0.05 eV/Å, so either may be a shelf and no true minimum.", "top_above_the_reactants_eV": {"covered": {"rev-vdW-DF2": 0.76, "r²SCAN+rVV10": 0.71, "optB88-vdW": 0.75, "RPBE": 1.27, "range": "0.56 eV, 64% of their mean size (0.05 eV without RPBE)"}, "clean": {"rev-vdW-DF2": 0.51, "r²SCAN+rVV10": 0.34, "optB88-vdW": 0.56, "RPBE": 1.11}}, "top_above_the_free_molecule_eV": {"covered": {"rev-vdW-DF2": -2.1, "r²SCAN+rVV10": -3.09, "optB88-vdW": -2.1, "RPBE": 3.34, "range": "6.43 eV, 242% of their mean size (0.99 eV without RPBE)", "signs": "differ, but only by RPBE's"}, "clean": {"rev-vdW-DF2": -3.11, "r²SCAN+rVV10": -3.93, "optB88-vdW": -2.97, "RPBE": 0.76}}, "rise_of_the_top_from_the_clean_face_eV": {"rev-vdW-DF2": 1.01, "r²SCAN+rVV10": 0.84, "optB88-vdW": 0.87, "RPBE": 2.58, "range": "1.74 eV, 131% of their mean size (0.17 eV without RPBE)", "signs": "agree"}, "rates": {"about": "By transition-state theory, at kT/h over the highest in free energy of the top and the two sides, with no tunnelling, diffusion or count of equivalent paths. Where two fragments meet, a constant is per site, and is to be multiplied by both coverages. The adsorbate's atoms vibrate harmonically on a rigid slab, with imaginary modes and those under 50 cm⁻¹ raised to that, which understates the entropy of what is loosely bound. They leave out the layer's own vibrations and the entropy of its arrangements. The products apart have no energy here, so no rise to them is counted.", "°C": [200, 300, 400], "forward": {"rev-vdW-DF2_zero_point_change_to_the_top_eV": -0.2, "rev-vdW-DF2_prefactor_over_the_top_at_300_°C_per_s": "6.5e+11", "log10_rate_constant_per_s": {"rev-vdW-DF2": [5.8, 6.9, 7.7], "r²SCAN+rVV10": [6.4, 7.4, 8.1], "optB88-vdW": [5.9, 7.0, 7.8], "RPBE": [0.4, 2.4, 3.9], "range": [6.0, 5.0, 4.2], "range_without_RPBE": [0.6, 0.5, 0.4]}}, "from_the_gas": {"about": "Of an ideal gas that is trapped at every collision, and then either leaves or takes this step, on 15 sites a nm². It assumes a free way to where the path begins, which may be a ready hole in the layer, so the real chance may be orders of magnitude lower.", "collisions_per_site_and_s_at_10_Pa": [4300.0, 3900.0, 3600.0], "log10_chance_per_collision_if_the_way_in_is_free": {"rev-vdW-DF2": [0.0, 0.0, 0.0], "r²SCAN+rVV10": [0.0, 0.0, 0.0], "optB88-vdW": [0.0, 0.0, 0.0], "RPBE": [-44.2, -38.2, -34.0], "range": [44.2, 38.2, 34.0], "range_without_RPBE": [0.0, 0.0, 0.0]}}}, "in_rev-vdW-DF2": {"apart": {"Ru(acac)2(CO)2*": "Ru to 2 Ru; O to 1 Ru (×3); C to 1 Ru (×3)", "H*": "H to 3 Ru"}, "along_the_path": {"before": {"eV_against_the_top_on_the_structures_mesh": -0.73, "parting_C25–H26_Å": 1.11, "bonded": "Ru to 1 Ru; C to 1 Ru (×3); O to 1 Ru (×4); C to 2 Ru"}, "top": {"eV_against_the_top_on_the_structures_mesh": 0.0, "parting_C25–H26_Å": 1.5, "bonded": "Ru to 1 Ru; C to 1 Ru (×4); O to 1 Ru (×4); H to 1 Ru; C to 2 Ru"}, "after": {"eV_against_the_top_on_the_structures_mesh": -0.74, "parting_C25–H26_Å": 3.03, "bonded": "Ru to 1 Ru; C to 1 Ru (×4); O to 1 Ru (×4); H to 2 Ru; C to 2 Ru"}}, "at_the_top": {"bonds_to_the_slab_Å": {"Ru1–Ru(s)": [2.85], "C6–Ru(s)": [2.24], "O7–Ru(s)": [2.14], "C8–Ru(s)": [2.15], "C10–Ru(s)": [2.34], "O15–Ru(s)": [2.18], "C25–Ru(s)": [2.38], "H26–Ru(s)": [1.67], "O29–Ru(s)": [2.13], "C32–Ru(s)": [1.96, 2.46], "O33–Ru(s)": [2.21]}, "own_bonds_Å": {"C2–C6": 1.51, "Ru1–O7": 2.1, "C6–O7": 1.37, "C6–C8": 1.44, "C8–C10": 1.44, "C10–C11": 1.51, "Ru1–O15": 2.1, "C10–O15": 1.36, "C16–C20": 1.5, "Ru1–O21": 2.08, "C20–O21": 1.29, "C20–C22": 1.41, "C22–C24": 1.4, "C24–C25": 1.47, "Ru1–O29": 2.08, "C24–O29": 1.33, "Ru1–C30": 1.86, "C30–O31": 1.15, "Ru1–C32": 2.05, "C32–O33": 1.23}, "bader_charge_e": -0.97, "bader_charges_e": {"Ru1": 1.25, "C2": -0.02, "C6": 0.47, "O7": -1.07, "C8": -0.12, "C10": 0.48, "C11": 0.03, "O15": -1.02, "C16": 0.02, "C20": 0.73, "O21": -1.07, "C22": -0.03, "C24": 0.59, "C25": -0.14, "O29": -1.07, "C30": 1.01, "O31": -1.07, "C32": 0.55, "O33": -1.1}, "work_function_eV": {"the_layer_alone": 6.59, "with_it": 5.08}, "wavenumbers_cm-1": "927i 58 71 72 88 93 101 109 119 139 146 150 158 169 187 211 216 233 239 240 256 268 280 281 287 300 330 348 359 369 381 389 391 419 438 456 474 488 517 526 544 567 574 600 620 643 650 704 786 794 835 839 854 915 943 950 970 985 999 1008 1010 1090 1099 1122 1168 1181 1242 1250 1271 1334 1350 1350 1354 1385 1397 1405 1407 1418 1418 1424 1431 1460 1490 1509 1803 2021 2702 2918 2939 2949 2986 3006 3007 3024 3045 3054 3057 3075 3137", "to_the_nearest_spectators_Å": ["H23–O(l) 2.38", "H28–O(l) 2.39", "H27–O(l) 2.54"], "structure_Å": "Ru1 0.00 0.00 1.86; C2 2.97 -2.88 1.86; H3 3.20 -3.56 1.00; H4 3.83 -2.88 2.55; H5 2.12 -3.36 2.38; C6 2.59 -1.49 1.43; O7 1.30 -1.39 0.97; C8 3.26 -0.37 2.03; H9 4.11 -0.60 2.66; C10 2.84 1.01 2.03; C11 3.62 1.95 2.92; H12 4.70 1.90 2.73; H13 3.43 1.66 3.97; H14 3.27 2.99 2.79; O15 1.56 1.40 1.79; C16 1.40 -2.34 5.25; H17 1.24 -3.38 5.54; H18 1.08 -1.68 6.08; H19 2.47 -2.15 5.09; C20 0.63 -1.97 4.01; O21 0.88 -0.78 3.57; C22 -0.21 -2.92 3.42; H23 -0.22 -3.91 3.88; C24 -1.08 -2.77 2.33; C25 -1.92 -3.88 1.86; H26 -2.11 -4.65 0.59; H27 -1.87 -4.76 2.50; H28 -2.96 -3.53 1.75; O29 -1.34 -1.60 1.75; C30 -1.05 0.93 3.09; O31 -1.64 1.45 3.93; C32 -0.86 1.47 0.72; O33 -1.14 2.64 1.00; Ru(s) -0.73 0.34 -0.88; Ru(s) 3.81 -0.34 -0.05; Ru(s) 0.62 -1.99 -0.97; Ru(s) 2.55 2.12 0.00; Ru(s) -0.68 -4.19 -0.15; Ru(s) -2.04 -1.86 -0.24; Ru(s) -2.00 2.77 -1.03; O(l) 0.31 -5.94 2.76; O(l) -4.96 -4.75 2.21; O(l) -2.86 -7.05 2.02"}}, "notes": ["Ru(acac)2(CO)2* is bound differently on the clean face (Ru to 2 Ru; C to 1 Ru (×3); O to 1 Ru (×3); C to 3 Ru), so the two faces' values are of unlike states.", "The two faces' tops are bound in unlike ways, so their difference includes a change of path.", "In RPBE the reactant lies above the free molecule at this structure, so barriers and rates from that state mean little there."], "doubts": ["The barrier to getting through the layer from the gas has no estimate here, and may be what limits this step.", "Some of these results are doubtful; see the notes after them."], "notes_on_the_results": {"doubts": ["In rev-vdW-DF2 1 of 5 starts of Ru(acac)2(CO)2* on the clean face didn't stay as they were. The lowest of those became Ru(acac)2(CO)* + CO*, 0.40 eV below the given state, which may be short-lived."]}, "run_times": ["a search for a fragment's layers with the learned potential PET-MAD (170 atoms): 7,143 s on 16 vCPUs (AMD EPYC).", "anneals by molecular dynamics, and relaxations with a learned potential, and not DFT (120 atoms): 60 s on one shared H100.", "relaxations with a learned potential, and not DFT (120 atoms): 2 s on one shared H100.", "rev-vdW-DF2 relaxation of a slab in our DFT code, 4 runs (120 atoms): 551 to 918 s each on 16 vCPUs (AMD EPYC, Intel Xeon).", "rev-vdW-DF2 single point on a slab in our DFT code, with a search for lower electronic states, 4 runs (120 to 153 atoms): 62 to 1,564 s each on 16 vCPUs (AMD EPYC, Intel Xeon).", "a search for a fragment's poses with the learned potential PET-MAD (133 atoms): 3,093 s on 16 vCPUs (AMD EPYC).", "a search for a step's saddles with the learned potential PET-MAD, 4 runs (133 to 153 atoms): 708 to 4,206 s each on 16 vCPUs (AMD EPYC, Intel Xeon).", "a search for a fragment's poses among spectators with the learned potential PET-MAD (153 atoms): 3,988 s on 16 vCPUs (Intel Xeon).", "rev-vdW-DF2 search for a saddle and its ends in our DFT code, with the learned potential PET-MAD choosing the steps, 3 runs (153 atoms): 1,369 to 4,575 s each on 16 vCPUs (AMD EPYC, Intel Xeon).", "r²SCAN+rVV10 single point on a slab in our DFT code, with a search for lower electronic states, 2 runs (120 to 153 atoms): 522 to 1,681 s each on 16 vCPUs (Intel Xeon).", "optB88-vdW single point on a slab in our DFT code, with a search for lower electronic states, 2 runs (120 to 153 atoms): 95 to 140 s each on 16 vCPUs (AMD EPYC, Intel Xeon).", "RPBE single point on a slab in our DFT code, with a search for lower electronic states, 2 runs (120 to 153 atoms): 72 to 141 s each on 16 vCPUs (Intel Xeon).", "rev-vdW-DF2 force constants of an adsorbate by finite differences in our DFT code, 6 runs (153 atoms): 1,923 to 3,592 s each on 16 vCPUs (Intel Xeon)."]}